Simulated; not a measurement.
{"formula": "Ti3Mn2Cu", "space_group": "P4/mmm", "property": "magnetic ground state among collinear orders", "method": {"name": "r²SCAN", "program": "dft", "known_error": "On metals of V to Ni other than oxides and halides in our tests, it told rightly whether a magnet has a net moment or is an antiferromagnet in 82 of 96, made strong magnets' net moments 14% too large on average, and gave moments to 13 of 22 that have no magnetic order. Its competing phases and elements may have used any of our builds. Put on one zero, their energies agreed within 0.13 meV per atom in nine of ten, but about one magnetic run in fifty ended in another state."}, "notes": ["The moments are spins alone, and a site's is that within a sphere whose radius is about 0.4 of its atom's shortest bond.", "A label such as Ti1 counts that element's sites, in the structure's order.", "Moments that are too large can reverse the polarisation's sign, as they do in iron.", "In our tests r²SCAN made most magnetic metals' net moments too large, a few by over half. A weak moment can be several times too large, and even a large one may not be real."], "caution": "Some of these results are doubtful; see the notes after them.", "structure": {"cell": {"a": 3.037, "c": 9.39}, "sites": [["Ti", "1a", 0, 0, 0], ["Ti", "2g", 0, 0, 0.3312], ["Mn", "2h", 0.5, 0.5, 0.1648], ["Cu", "1d", 0.5, 0.5, 0.5]], "relaxed_in": "r²SCAN", "starting_structure": "a calculated one from the Open Quantum Materials Database"}, "values": {"magnetic_order": "ferrimagnetic", "kind_of_order_is_decided_in_this_method": true, "net_moment_μB_per_formula_unit": 1.83, "magnetisation_T": 0.25, "site_moments_μB": {"Ti1": -1.02, "Ti2": -0.72, "Mn": 2.65, "Cu": -0.04}, "spin_polarisation_at_fermi_level_percent": -32, "list_of_orders": [{"order": "the ground state's order (spins opposed in all of the Mn–Ti1 pairs at 2.65 Å, none of the Mn–Mn pairs at 3.10 Å and none at 6.29 Å)", "energy_meV_per_magnetic_atom": 0}, {"order": "spins opposed in all of the Mn–Ti1 pairs at 2.65 Å, none of the Mn–Mn pairs at 3.10 Å and all at 6.29 Å", "energy_meV_per_magnetic_atom": 10.8}, {"order": "spins opposed in all of the Mn–Mn pairs at 3.10 Å and all at 6.29 Å (no moment on Ti)", "energy_meV_per_magnetic_atom": 140}]}, "ground_state": {"method": "r²SCAN", "program": "dft", "energy_above_hull_meV_per_atom": 21}, "notes_on_the_results": {"notes": ["By their coarse meshes of k-points, the list's energies can be several meV off.", "The polarisation is averaged over about 0.1 eV, and is negative since it favours the minority spin.", "This is the lowest state found from 23 collinear starts. The list's distances and energies, per Mn, are from rougher runs with fewer k-points, on one structure close to the final one. With the two compared states relaxed and with the full k-points, this state lies 6.6 meV per Mn below the state without moments."]}}